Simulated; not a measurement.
{"material": "amorphous SiO₂/largely crystalline HfO₂ with an oxide layer of 50% Gd and 50% Tm", "family": "dipole layers between amorphous silica and largely crystalline hafnia", "design": {"dopant": "Tm", "codopant": "Gd", "share": 50}, "added_cations_1e14_per_cm2": {"Gd": 3.63, "Tm": 3.63}, "method": "Learned potentials made this structure. NEP89 quenched the two films, and PET-MAD relaxed them, and then, with every mass set to 25 u, melted the middle of the stack at 5000 K, held it at 3200 K for 4.5 ps, cooled it to 1400 K in 9 ps and then to 100 K, and relaxed it. r²SCAN in VASP at 420 eV (PAW, Γ point, dipole correction) then relaxed it for up to 12 steps, towards 0.12 eV/Å. Atoms tagged 0 stayed where the potentials put them, and those tagged 2 moved as one body. A threshold shift is the vacuum step of a blank, which is the same stack with a layer of HfO₂, less this stack's. The learned potential is poor for open 4f shells, so it melted Y in place of Gd, and only the DFT relaxation tells the two apart. There Gd is trivalent, with its 4f electrons held in the core, so their levels are left out of the gap. The learned potential is poor for open 4f shells, so it melted Lu in place of Tm, and only the DFT relaxation tells the two apart. There Tm is trivalent, with its 4f electrons held in the core, so their levels are left out of the gap. Our DFT code has no PAW file of Eu, Gd or Yb with 4f in the core, so VASP calculated these cells. The undoped ones are our DFT code's.", "check_against_measurements": "This method missed its check: for six elements, differences between mean shifts were 0.32 V off, where 0.25 was allowed and predicting no change gives 0.44. That supports a large change's direction, and not its size. The other quantities are unchecked. Measured with Gd alone, in other stacks: about −0.35 V from a cap of unknown dose, though +0.11 V without the gate's silicon overlayer (Caraveo-Frescas et al., Applied Physics Letters, 2012). No measured shift was compared for Tm.", "limits": "There is no silicon channel, gate metal or fixed charge, and the layer was put at the interface by hand. The potentials have no explicit long-range electrostatics. PET-MAD's energies favour large dipoles more than r²SCAN's do, so it probably exaggerates differences between layers. The slab's free faces can set its gap. The melt's height is fixed by an assumed volume for each oxide, which the added thickness mostly repeats.", "note": "This is one small glass. Its step scatters from glass to glass by 0.6 to 1.2 V, depending on the layer, so only the mean of many is a prediction. A state's shares are of its weight inside VASP's PAW spheres, and another division would give other shares.", "caution": "Some of these results are doubtful; see the notes after them.", "zero_of_the_shifts": "The blank only adds HfO₂ to HfO₂, which should shift nothing, yet its vacuum step lies 0.26 ± 0.05 V from that of the stack with no layer, for an unknown cause. So the zero of these shifts is unsure by about that much, and those from the blank were mostly more negative than the measured ones.", "threshold_shift_of_all_cells_V": {"mean": -0.281, "standard_error": 0.082, "cells": 128, "mean_from_the_stack_with_no_layer": -0.016}, "r2SCAN": {"vacuum_step_hafnia_less_silica_eV": -2.423, "slab_gap_eV": 3.465, "highest_filled_state_shares": {"O": 0.97, "Si": 0.01, "Hf": 0.0, "Gd": 0.0, "Tm": 0.01}, "lowest_empty_state_shares": {"O": 0.15, "Si": 0.0, "Hf": 0.83, "Gd": 0.02, "Tm": 0.0}, "threshold_shift_V": 1.04, "largest_force_left_eV_per_angstrom": 0.271, "dopants": {"Gd": {"effective_coordination_number": 4.73, "oxygen_bond_angstrom": 2.284, "share_of_its_oxygens_on_Si": 0.6, "share_of_its_oxygens_on_Hf": 0.4}, "Tm": {"effective_coordination_number": 5.26, "oxygen_bond_angstrom": 2.213, "share_of_its_oxygens_on_Si": 0.55, "share_of_its_oxygens_on_Hf": 0.45}}, "Si_O_Si_bridges": 40, "oxygens_on_one_Si": 16, "O_O_bonds": 0}, "structure_from_the_learned_potentials": {"cell_angstrom": [10.5, 10.5, 29.0], "elements": "O O O O O O O O Si O Si O O O Si O Si O O Si O Si O O Si Si Si O O O Si O O O Si O Si O O O Si O O O O O O O O Si Si Si Si O Si O O O O Si O O Si O Si O Si O O O Si Si Hf O O Hf Hf O O O O Hf O O O O O Hf O Hf O O O O Hf O O Hf O Hf O Hf O O O O O O Hf O O O O Hf Hf Hf O Hf O O Hf O O O Hf O Hf O O O Hf Hf O O Hf O Hf O O O Hf O Hf O Gd O O O Tm Tm O O Tm O Gd O Gd Tm O O O O O Gd", "tags": "00101010110110110010100000011110010101010110100010100010111100111010101121212222121221211112112121121212221122221211212211212212212211211112121111111111111111111111", "positions_angstrom": [[5.346, 7.885, 5.424], [6.791, 5.822, 5.824], [9.679, 10.269, 12.89], [0.037, 2.566, 6.639], [5.945, 9.996, 15.318], [3.437, 4.273, 8.058], [0.552, 4.559, 16.424], [1.665, 0.792, 5.671], [3.903, 9.228, 11.192], [9.317, 2.008, 9.638], [1.586, 2.216, 6.434], [5.829, 3.383, 15.539], [10.386, 8.582, 10.913], [2.336, 8.826, 7.17], [8.02, 1.001, 9.44], [1.552, 3.024, 9.82], [7.77, 0.373, 6.272], [4.191, 5.452, 5.8], [7.108, 5.07, 9.668], [1.474, 7.513, 7.646], [9.981, 5.489, 14.224], [8.383, 5.905, 6.094], [7.542, 0.557, 7.868], [5.347, 9.317, 7.62], [9.937, 8.491, 5.883], [5.214, 8.133, 8.734], [2.143, 9.734, 5.809], [9.754, 4.98, 9.789], [5.136, 1.932, 12.315], [4.139, 8.258, 9.89], [9.913, 10.09, 11.282], [5.153, 6.782, 7.819], [8.458, 3.424, 7.959], [10.402, 3.123, 11.831], [2.932, 2.97, 8.873], [4.681, 8.97, 12.602], [5.375, 6.476, 6.222], [6.531, 7.884, 16.619], [8.534, 5.994, 7.719], [2.345, 8.915, 11.443], [9.028, 3.075, 6.461], [5.84, 6.097, 11.899], [8.167, 6.282, 11.752], [8.937, 9.77, 5.973], [1.29, 6.471, 11.675], [9.098, 7.178, 5.347], [3.725, 9.862, 5.368], [1.899, 6.135, 6.866], [8.534, 10.261, 10.384], [8.52, 4.809, 8.829], [7.072, 9.416, 16.36], [2.922, 4.879, 6.628], [5.168, 9.394, 5.991], [10.449, 7.977, 7.338], [7.294, 3.424, 14.853], [0.84, 8.941, 5.104], [6.624, 1.551, 10.1], [0.558, 0.692, 10.858], [7.064, 10.077, 17.869], [0.225, 2.268, 10.51], [6.382, 10.398, 5.558], [2.355, 1.893, 7.82], [1.313, 7.803, 10.805], [4.2, 2.573, 9.796], [7.096, 5.822, 12.947], [8.192, 1.866, 5.764], [5.112, 1.59, 10.729], [2.261, 3.598, 5.836], [1.62, 7.396, 9.242], [8.988, 4.465, 5.609], [10.056, 4.171, 15.165], [6.861, 6.373, 10.575], [3.886, 2.457, 23.47], [6.686, 7.847, 19.984], [2.597, 4.21, 23.84], [5.402, 7.535, 18.405], [1.22, 4.209, 22.371], [0.098, 9.459, 22.074], [7.878, 5.952, 21.88], [7.872, 9.454, 21.879], [3.95, 4.191, 19.567], [3.882, 9.457, 23.471], [8.524, 9.305, 15.653], [5.351, 5.958, 22.073], [5.037, 7.707, 23.892], [4.018, 2.101, 17.93], [2.624, 9.457, 21.888], [2.351, 6.069, 16.446], [4.346, 0.156, 10.607], [0.148, 4.196, 18.52], [1.458, 5.947, 18.352], [7.842, 7.706, 23.832], [9.194, 0.762, 19.981], [9.192, 7.683, 20.024], [1.22, 7.71, 22.372], [0.641, 7.582, 16.407], [2.592, 0.707, 23.842], [2.973, 9.41, 19.807], [1.707, 9.398, 18.226], [3.888, 5.957, 23.468], [6.808, 4.211, 20.321], [6.471, 4.209, 22.365], [6.584, 2.463, 18.284], [10.283, 7.71, 23.896], [5.038, 4.208, 23.893], [2.594, 7.71, 23.844], [3.174, 4.306, 16.089], [1.447, 4.169, 20.197], [9.131, 9.457, 23.463], [2.628, 5.961, 21.887], [0.1, 2.459, 22.074], [5.347, 9.459, 22.075], [0.114, 2.722, 14.734], [9.133, 2.458, 23.464], [5.425, 0.779, 18.616], [0.141, 0.757, 18.498], [5.034, 0.708, 23.895], [2.861, 2.437, 19.72], [7.841, 0.71, 23.828], [10.281, 0.708, 23.892], [0.18, 7.735, 18.612], [3.287, 7.601, 15.444], [7.844, 4.21, 23.841], [6.464, 5.779, 18.281], [6.464, 0.709, 22.363], [7.875, 2.466, 21.88], [8.171, 9.513, 19.768], [0.103, 5.96, 22.079], [10.285, 4.207, 23.894], [9.631, 9.451, 18.287], [1.218, 0.709, 22.37], [9.132, 5.956, 23.466], [1.477, 2.531, 18.179], [9.494, 2.487, 18.197], [6.467, 7.709, 22.362], [1.48, 7.738, 20.224], [2.895, 5.887, 19.816], [4.016, 7.607, 19.985], [1.456, 0.722, 20.126], [2.626, 2.455, 21.888], [7.93, 5.926, 19.701], [5.348, 2.459, 22.075], [7.993, 2.564, 19.733], [9.221, 4.335, 19.88], [5.192, 8.038, 14.387], [7.089, 6.816, 14.216], [8.495, 4.108, 15.758], [7.616, 1.862, 14.545], [10.206, 5.182, 11.78], [1.99, 2.443, 16.049], [9.305, 6.185, 17.952], [3.196, 0.858, 15.257], [5.125, 4.043, 17.617], [0.544, 0.569, 16.356], [2.136, 9.515, 16.103], [4.445, 9.438, 18.187], [8.981, 6.983, 15.772], [9.462, 0.75, 14.639], [3.897, 6.243, 17.81], [6.551, 7.709, 9.725], [7.27, 4.3, 13.455], [6.693, 0.651, 20.223], [4.005, 0.708, 20.081], [5.186, 1.403, 14.327]]}, "structure_after_r2SCAN": {"cell_angstrom": [10.5, 10.5, 29.0], "elements": "O O O O O O O O Si O Si O O O Si O Si O O Si O Si O O Si Si Si O O O Si O O O Si O Si O O O Si O O O O O O O O Si Si Si Si O Si O O O O Si O O Si O Si O Si O O O Si Si Hf O O Hf Hf O O O O Hf O O O O O Hf O Hf O O O O Hf O O Hf O Hf O Hf O O O O O O Hf O O O O Hf Hf Hf O Hf O O Hf O O O Hf O Hf O O O Hf Hf O O Hf O Hf O O O Hf O Hf O Gd O O O Tm Tm O O Tm O Gd O Gd Tm O O O O O Gd", "tags": "00101010110110110010100000011110010101010110100010100010111100111010101121212222121221211112112121121212221122221211212211212212212211211112121111111111111111111111", "positions_angstrom": [[5.346, 7.885, 5.424], [6.791, 5.822, 5.824], [9.67, 10.123, 12.79], [0.037, 2.566, 6.639], [5.641, 9.833, 15.068], [3.437, 4.273, 8.058], [0.24, 4.525, 16.125], [1.665, 0.792, 5.671], [3.866, 9.332, 11.074], [9.35, 1.992, 9.606], [1.586, 2.216, 6.434], [5.522, 3.313, 15.202], [10.383, 8.532, 10.779], [2.336, 8.826, 7.17], [8.046, 1.003, 9.396], [1.588, 2.998, 9.852], [7.77, 0.373, 6.272], [4.191, 5.452, 5.8], [7.089, 5.058, 9.622], [1.474, 7.513, 7.646], [9.694, 5.391, 13.955], [8.383, 5.905, 6.094], [7.542, 0.557, 7.868], [5.347, 9.317, 7.62], [9.937, 8.491, 5.883], [5.214, 8.133, 8.734], [2.143, 9.734, 5.809], [9.784, 4.978, 9.741], [5.036, 1.976, 12.133], [4.161, 8.228, 9.912], [9.915, 10.03, 11.183], [5.153, 6.782, 7.819], [8.458, 3.424, 7.959], [10.418, 3.112, 11.8], [2.932, 2.97, 8.873], [4.611, 9.249, 12.524], [5.375, 6.476, 6.222], [6.323, 7.799, 16.379], [8.534, 5.994, 7.719], [2.317, 8.984, 11.347], [9.028, 3.075, 6.461], [5.738, 6.14, 11.749], [8.096, 6.249, 11.661], [8.937, 9.77, 5.973], [1.328, 6.542, 11.764], [9.098, 7.178, 5.347], [3.725, 9.862, 5.368], [1.899, 6.135, 6.866], [8.539, 10.237, 10.314], [8.52, 4.809, 8.829], [6.809, 9.335, 16.077], [2.922, 4.879, 6.628], [5.168, 9.394, 5.991], [10.449, 7.977, 7.338], [6.999, 3.294, 14.558], [0.84, 8.941, 5.104], [6.668, 1.558, 10.067], [0.559, 0.657, 10.824], [6.801, 10.067, 17.541], [0.242, 2.241, 10.489], [6.382, 10.398, 5.558], [2.355, 1.893, 7.82], [1.333, 7.795, 10.765], [4.264, 2.62, 9.681], [6.977, 5.705, 12.766], [8.192, 1.866, 5.764], [5.129, 1.606, 10.576], [2.261, 3.598, 5.836], [1.662, 7.336, 9.236], [8.988, 4.465, 5.609], [9.741, 4.073, 14.901], [6.83, 6.393, 10.475], [3.566, 2.422, 23.058], [6.377, 7.79, 19.619], [2.277, 4.175, 23.428], [5.091, 7.451, 18.068], [0.9, 4.174, 21.958], [-0.222, 9.424, 21.662], [7.558, 5.917, 21.468], [7.552, 9.419, 21.467], [3.606, 4.13, 19.177], [3.562, 9.422, 23.059], [8.251, 9.246, 15.357], [5.031, 5.923, 21.661], [4.716, 7.672, 23.48], [3.67, 2.035, 17.524], [2.304, 9.422, 21.476], [2.037, 5.994, 16.098], [4.333, 0.19, 10.371], [-0.176, 4.162, 18.183], [1.149, 5.901, 18.002], [7.522, 7.671, 23.42], [8.86, 0.725, 19.604], [8.881, 7.648, 19.638], [0.899, 7.675, 21.96], [0.364, 7.504, 16.076], [2.271, 0.672, 23.43], [2.693, 9.354, 19.418], [1.45, 9.296, 17.847], [3.568, 5.922, 23.056], [6.482, 4.16, 19.927], [6.151, 4.173, 21.953], [6.244, 2.408, 17.906], [9.963, 7.675, 23.484], [4.718, 4.172, 23.481], [2.274, 7.675, 23.432], [2.869, 4.251, 15.756], [1.124, 4.139, 19.828], [8.811, 9.422, 23.051], [2.308, 5.926, 21.475], [-0.22, 2.424, 21.662], [5.027, 9.424, 21.663], [-0.181, 2.632, 14.511], [8.813, 2.423, 23.052], [5.105, 0.734, 18.233], [-0.18, 0.737, 18.152], [4.714, 0.673, 23.483], [2.547, 2.388, 19.331], [7.521, 0.675, 23.416], [9.961, 0.673, 23.48], [-0.103, 7.697, 18.262], [3.011, 7.477, 15.086], [7.524, 4.175, 23.429], [6.138, 5.711, 17.934], [6.144, 0.674, 21.951], [7.555, 2.431, 21.468], [7.871, 9.474, 19.385], [-0.217, 5.925, 21.667], [9.965, 4.171, 23.482], [9.361, 9.412, 17.946], [0.898, 0.674, 21.958], [8.812, 5.921, 23.054], [1.142, 2.503, 17.843], [9.171, 2.448, 17.839], [6.147, 7.674, 21.95], [1.175, 7.699, 19.85], [2.587, 5.833, 19.429], [3.702, 7.547, 19.619], [1.146, 0.668, 19.739], [2.306, 2.42, 21.476], [7.622, 5.876, 19.32], [5.028, 2.424, 21.663], [7.66, 2.521, 19.335], [8.885, 4.278, 19.518], [4.963, 7.857, 14.082], [6.892, 6.632, 14.071], [8.185, 4.003, 15.478], [7.33, 1.728, 14.311], [10.236, 5.19, 11.711], [1.734, 2.366, 15.734], [9.019, 6.107, 17.649], [2.867, 0.762, 14.93], [4.785, 3.994, 17.22], [0.259, 0.521, 16.087], [1.82, 9.41, 15.669], [4.189, 9.369, 17.846], [8.701, 6.903, 15.51], [9.197, 0.664, 14.457], [3.578, 6.191, 17.448], [6.585, 7.756, 9.668], [7.069, 4.153, 13.153], [6.362, 0.615, 19.837], [3.686, 0.673, 19.684], [4.901, 1.18, 14.036]]}, "notes_on_the_results": {"known_limit": "Where our DFT code holds a lanthanide's 4f shell in the core, it uses pslibrary's PAW files with an added f projector. That projector was set by agreement with VASP, so a repeat in VASP isn't wholly independent. "}, "run_times": ["melt and quench of 2 cells with the learned potential PET-MAD, 64 runs (164 atoms): 3,252 to 5,712 s each on 4 vCPUs (AMD EPYC, Intel Xeon).", "r²SCAN relaxation in VASP, 128 runs (164 atoms): 1,380 to 11,804 s each on 16 vCPUs (AMD EPYC, Intel Xeon).", "HSE06 single point in VASP, 4 runs (164 atoms): 1,364 to 2,276 s each on 16 vCPUs (AMD EPYC)."]}